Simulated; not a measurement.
{"formula": "InGa3As4", "space_group": "P-43m", "property": "large polarons", "method": {"name": "r²SCAN+rVV10, by Fröhlich's model and Feynman's solution of it, from the band masses, the Born charges and the vibrations at Γ, with the response to a field in r²SCAN", "program": "dft", "known_error": "In our tests on six simple semiconductors and halides, the electrons' coupling lay within 20% of the value that follows from measurements in five (listed by Devreese, arXiv:cond-mat/0004497) and was half of it in CuCl (whose measured phonon we took from memory), and holes, edges of d or f bands and compounds of Pb, Bi or Po weren't tested."}, "notes": ["Spin–orbit coupling is left out. Where the edge is made of the p, d or f levels of In or As, it can change a mass severalfold, and the other values change with the mass.", "Masses are in electron masses, at the polar phonons' energy from each band edge, and α is the Fröhlich coupling. The model leaves out short-range forces, which can trap a carrier whatever its α."], "caution": "Some of these results are doubtful; see the notes after them.", "values": {"electron_frohlich_coupling": 0.055, "electron_polaron_binding_meV": 1.8, "electron_polaron_mass_m_e": 0.043, "hole_frohlich_coupling": 0.169, "hole_polaron_binding_meV": 5.6, "hole_polaron_mass_m_e": 0.45, "mean_longitudinal_polar_phonon_meV": 33}, "structure": {"cell": {"a": 5.757}, "sites": [["In", "1a", 0, 0, 0], ["Ga", "3c", 0, 0.5, 0.5], ["As", "4e", 0.2596, 0.2596, 0.2596]], "relaxed_in": "r²SCAN+rVV10", "starting_structure": "an ordered model of a disordered alloy, made by putting other elements into a structure from the Materials Project or the Crystallography Open Database and relaxing it with the learned potential PET-OMat"}, "ground_state": {"method": "r²SCAN+rVV10", "program": "dft", "energy_above_hull_meV_per_atom": 20, "magnetic_order": "none"}, "notes_on_the_results": {"notes": ["ε∞ is 12.05 and ε₀ is 14.3, and 1/ε∞ − 1/ε₀, as a mean over directions, is 0.0131. The longitudinal polar modes that screen most lie at about 34 meV.", "Electrons, at Γ: the conductivity mass is 0.042, and α uses ⟨√m⟩² = 0.042. Summed over the polar modes, α is 0.05, and with a mean phonon of 33 meV the length √(ħ/2mω) is 52.3 Å. The polaron is bound by 1.8 meV, and its mass is 0.043.", "Holes, at Γ: the conductivity mass is 0.44, and α uses ⟨√m⟩² = 0.40, over 3 bands. Summed over the polar modes, α is 0.17, and with a mean phonon of 33 meV the length √(ħ/2mω) is 17.0 Å. The polaron is bound by 5.6 meV, and its mass is 0.45. With the band's anisotropy, the coupling is taken to add to the polaron's mass as α = 0.19 would in a round band. By direction and band, the masses run from about 0.037 to 2.1 or more, so one mass stands for them only roughly.", "With so narrow a calculated gap, ε∞ and a light band's mass can be far off, and the polarons' values with them.", "The remaining notes are on the crystal's structure and ground state.", "At its size, the gap in r²SCAN+rVV10 is typically 20 to 40% too narrow, by our tests, and can be under half the real one."]}, "run_times": {"this_property": ["r²SCAN+rVV10 finite-difference Γ-point phonons with their ground state (8 atoms, 256 k-points): 28 s on 16 vCPUs (AMD EPYC).", "r²SCAN DFPT permittivity and Born charges with their ground state (8 atoms, 256 k-points, 256-point k-mesh for the density and further k-points of its own for the field's response): 20 s on 16 vCPUs (AMD EPYC).", "r²SCAN+rVV10 single point with band energies (8 atoms, 128 k-points, bands at 49 k-points): 13 s on 4 vCPUs (AMD EPYC).", "Together these used 14 vCPU-minutes."]}}